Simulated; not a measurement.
{"what": "the S 2p, Si 2p and O 1s XPS lines at a defect", "defect": "a dangling bond on N, backed by two Si", "passivant": "S in place of the N", "place": "2.0 Å into the amorphous SiO₂ from interface 2, Si(001) under nitrided SiO₂", "stack": "nitrided SiO₂ on Si(001)", "series": ["XPS lines: one dangling bond's passivants (at H146, a dangling bond on N, backed by two Si) in a stack of nitrided SiO₂ on Si(001), by the passivant"], "model": "The clean cell has 262 atoms and is 12.2 × 12.2 Å in the plane. It repeats 18 Å of Si and 12 Å of amorphous SiO₂, with no vacuum. In the plane the Si has r²SCAN's lattice constant (a = 5.444 Å). The film is one small, fully bonded network of about 2.3 g/cm³, which stands in for the glass. It has six N atoms near interface 1 and three near interface 2, but its band edges and permittivity are taken as the pure oxide's. The channel's atoms with one, two and three bonds to O or N number 4, 4 and 2 at interface 1, and 4, 6 and 1 at interface 2. The cell is one of 48 networks that were annealed by switching bonds under a model of springs, with five H atoms on chosen sorts of site. The learned potential PET-MAD relaxed the lowest, and r²SCAN chose among eight for a low energy, a clean gap, a small field in the channel and a usual density. The cell was aged until 47 anneals and pushes with PET-MAD proposed nothing that r²SCAN put 0.01 eV lower. r²SCAN then relaxed its atoms and its period. A real interface has many local structures, and this is only one.", "method": "XPS binding energies by ΔSCF in VASP 6.6.1, with plane waves to 420 eV and PAW potentials, in the screened hybrid HSE06, the meta-GGA r²SCAN and the GGA PBEsol, each self-consistent. A binding energy is the total energy with one core electron taken from one atom, less the ground state's, with the atoms held. The valence electrons relax about the hole. The hole is spherical and has no spin, and the other core electrons are frozen, so there are no multiplets, spin–orbit splittings, satellites or widths. The structures were relaxed beforehand in our DFT code's HSE06. The runs have the one k-point (¼, ¼, ¼). The electron leaves the cell, and the hole's periodic images are removed by this study's own solution of Komsa and Pasquarello's model, with the layers' calculated optical permittivities. That leaves a lone hole at its nearest interface, with the thick layer on each side going on for ever, and with any layer of under 8.5 Å between them as it is. No layer has free carriers. The defect has the lowest form that a search found near its site, from starts that were built by rule or proposed by learned potentials. It's named as it was built, and its bonds show what it became. Only a few of the added and near atoms have a hole. Most near ones were picked for a bond to an added atom or for the largest change of their potential in our DFT code, so they aren't typical. Each charge has the spin that a search for lower electronic states found in our DFT code, and keeps it with the hole. Of the charges that stayed at the defect, those given are up to three that HSE06 has lowest as the Fermi level crosses the gap of Si, with the one at its top, and the neutral one of a bare O vacancy. None under −4 was tried, and those over +4 only for some impurities and added protons. The defect's own images are removed by that model too, with static permittivities, and its cell is lined up with the clean stack at the far atoms. The PAW files are H, N, O, S_GW and Si_GW. VASP's warning from BRMIX comes once, as a charged cell's run starts from neutral atoms' densities, and is harmless there. Where mixing didn't settle, a run went on by direct minimisation, and any error from FEXCP is that first try's.", "known_errors": "Against measurements, this study's HSE06 values (r²SCAN's at metals) were off on average by 0.32 eV (28.4%) in 55 shifts of atoms at interfaces or defects (with the right sign in 50 of the 51 of 0.3 eV or more), 0.33 eV (12.1%) in 16 shifts between layers (with the right sign in 16 of the 16 of 0.3 eV or more) and 0.42 eV (42% of a typical shift of 1 eV) in 38 lines counted from another element's or from a metal's Fermi level. Our marks are 25% with nine right signs in ten for each of the first two groups, and 0.5 eV for the third. By those, the first misses. Without GeO₂'s values, whose miss led us to change Ge's PAW file, the first group was 0.29 eV (26.6%) off, and the first misses. 49 more measured values have no calculated one. A measured peak's assignment to a bonding is itself often inferred, and some were measured on another shell, as Ga's and Ge's 3d. Of the shifts in the first two groups, Si's 36 were 0.20 eV (10.8%) off; O's 12 were 0.50 eV (32.1%) off. As a test of the frozen core, HSE06's shifts between gas molecules were set against all-electron ΔSCF in PySCF: S 2p was, on average over 2 shifts, 0.52 eV (7%) too large; Si 2p was, on average over 5 shifts, 0.26 eV (12%) too large; O 1s was, on average over 15 shifts, 0.02 eV (1%) off. In r²SCAN, a cell of twice the area moved six shifts in three clean stacks by up to 0.04 eV (4% of a shift of 1 eV), and a 4 × 4 mesh of k-points by up to 0.01. A shift between two layers includes this model's interface dipole. Its error can only be judged from the band offsets, which have the functional's own error too. Over this study's defects the size checks average 0.02, 0.03 and 0.07 eV at charges 0, ±1 and ±2 (about 9, 3 and 6% of the initial-state changes), though far-reaching forms have none. At ±3 and ±4, where few have one, the correction for the defect's images averages 0.4 eV (25%). No higher charge has one, so those are the least sure. ", "conventions": "A shift is positive where the binding energy is higher, and counts from a layer's mean line in the clean stack: Si 2p from that of the Si and O 1s from that of the amorphous SiO₂. A mean line is that of the layer's regular inner atoms, with their mean initial state and the mean screening of up to three of them. A shift's initial-state part is that of the core's Kohn–Sham level in the ground state, and its final-state part is the rest, which comes from how the hole is screened. Each binding energy is calculated as a difference from the same line in a gas, and put on an absolute scale by the measured S 2p₃/₂ at 170.2 eV in H₂S (as given in Jolly, Lawrence Berkeley Laboratory report LBL-2565, 1974), Si 2p at 107.3 eV in SiH₄ (as given in Ozaki, arXiv:1607.05544, 2016) and O 1s at 539.9 eV in H₂O (as given in Huang, J. Chem. Theory Comput., 20, 7990, 2024). A shift uses no measured value. The valence edge of Si is its bulk's, at the layer's middle in the clean stack, in each functional's own bands, and a crystal's includes spin–orbit coupling. Its distance from this cell's last filled level is our DFT code's, with r²SCAN's for PBEsol. A measurement from the Fermi level is higher by that level's height over the edge. An IAO charge is an atom's charge in our DFT code's intrinsic atomic orbitals, in HSE06, without the hole. Atoms keep their numbers in the clean stack. A depth counts from the plane that divides two layers, which an interface's own atoms can lie on either side of. Both interfaces are Si(001) under nitrided SiO₂. Added atoms follow the last. A change is an atom's binding energy with the defect, less its own in the clean stack. Places in Å count from the defect's centre, with z across the layers.", "mean_lines_of_the_clean_stack": [{"line": "Si 2p", "layer": "Si", "inner_atoms": 90, "of_which_a_hole_counts_in_the_mean": 1, "shift_eV": "the zero", "Si 2p binding energy from the valence edge of Si, eV": {"HSE06": 99.14, "r²SCAN": 99.28, "PBEsol": 99.6}, "standard_deviation_of_their_initial_state_shifts_in_PBEsol_eV": 0.07, "slope_of_the_layer's_initial_state_shifts_along_z_in_PBEsol_eV_per_nm": 0.01, "part of the line that is screening by the other layers, in the continuum model, eV": 0.02}, {"line": "Si 2p", "layer": "amorphous SiO₂", "inner_atoms": 15, "of_which_a_hole_counts_in_the_mean": 3, "shift_eV": {"HSE06": 4.03, "r²SCAN": 4.15, "PBEsol": 3.76}, "Si 2p binding energy from the valence edge of Si, eV": {"HSE06": 103.17, "r²SCAN": 103.43, "PBEsol": 103.36}, "standard_deviation_of_their_initial_state_shifts_in_PBEsol_eV": 0.15, "slope_of_the_layer's_initial_state_shifts_along_z_in_PBEsol_eV_per_nm": -0.05, "part of the line that is screening by the other layers, in the continuum model, eV": -0.24}, {"line": "O 1s", "layer": "amorphous SiO₂", "inner_atoms": 36, "of_which_a_hole_counts_in_the_mean": 3, "shift_eV": "the zero", "O 1s binding energy from the valence edge of Si, eV": {"HSE06": 532.2, "r²SCAN": 532.53, "PBEsol": 532.69}, "standard_deviation_of_their_initial_state_shifts_in_PBEsol_eV": 0.14, "slope_of_the_layer's_initial_state_shifts_along_z_in_PBEsol_eV_per_nm": -0.05, "part of the line that is screening by the other layers, in the continuum model, eV": -0.22}], "the_same_atoms_in_the_clean_stack": [{"atom": "Si170", "place": "1.6 Å into the amorphous SiO₂ from interface 2", "bonds_angstrom": {"O193": 1.617, "O259": 1.619, "O237": 1.632, "N145": 1.707}, "iao_charge": 1.75, "Si 2p shift, eV": {"HSE06": 3.35, "r²SCAN": 3.46, "PBEsol": 3.09}, "parts_of_PBEsol's_shift_eV": {"initial_state": 1.26, "final_state": 1.83}}, {"atom": "Si167", "place": "2.2 Å into the amorphous SiO₂ from interface 2", "bonds_angstrom": {"O257": 1.605, "O261": 1.627, "O224": 1.634, "N145": 1.703}, "iao_charge": 1.76, "Si 2p shift, eV": {"HSE06": 3.41, "r²SCAN": 3.53, "PBEsol": 3.16}, "parts_of_PBEsol's_shift_eV": {"initial_state": 1.23, "final_state": 1.93}}, {"atom": "O237", "place": "0.9 Å into the amorphous SiO₂ from interface 2", "bonds_angstrom": {"Si170": 1.632, "Si8": 1.645}, "bond_angles_degrees": [149], "iao_charge": -0.9, "O 1s shift, eV": {"HSE06": -0.81, "r²SCAN": -0.81, "PBEsol": -0.81}, "parts_of_PBEsol's_shift_eV": {"initial_state": 0.06, "final_state": -0.87}}], "with_the_defect": [{"charge": "0", "net_spin_moment_mu_B": 0, "Fermi levels at which our DFT code's HSE06 has it lowest of the charges that stayed at the defect, in eV over the valence edge of Si where that layer comes nearest, in a gap of 1.13 eV": [0.0, 1.13], "place": "2.1 Å into the amorphous SiO₂ from interface 2", "new_bonds_angstrom": {"Si167–S263": 2.1, "Si170–S263": 2.1}, "atoms_with_a_hole": [{"atom": "S263", "which": "added", "place": "2.1 Å into the amorphous SiO₂ from interface 2", "bonds_angstrom": {"Si167": 2.099, "Si170": 2.099}, "bond_angles_degrees": [108], "iao_charge": -0.45, "S 2p₃/₂ binding energy from the valence edge of Si, eV": {"HSE06": 161.9, "r²SCAN": 162.15, "PBEsol": 162.36}}, {"atom": "Si170", "which": "bonded to the added S", "place": "1.7 Å into the amorphous SiO₂ from interface 2", "bonds_angstrom": {"O193": 1.612, "O259": 1.613, "O237": 1.625, "S263": 2.099}, "iao_charge": 1.58, "Si 2p shift, eV": {"HSE06": 3.44, "r²SCAN": 3.53, "PBEsol": 3.15}, "parts_of_PBEsol's_shift_eV": {"initial_state": 1.57, "final_state": 1.58}, "change_eV": {"HSE06": 0.09, "r²SCAN": 0.07, "PBEsol": 0.06}, "parts_of_PBEsol's_change_eV": {"initial_state": 0.3, "final_state": -0.24}}, {"atom": "Si167", "which": "bonded to the added S", "place": "2.2 Å into the amorphous SiO₂ from interface 2", "bonds_angstrom": {"O257": 1.598, "O261": 1.615, "O224": 1.627, "S263": 2.099}, "iao_charge": 1.61, "Si 2p shift, eV": {"HSE06": 3.49, "r²SCAN": 3.59, "PBEsol": 3.2}, "parts_of_PBEsol's_shift_eV": {"initial_state": 1.53, "final_state": 1.67}, "change_eV": {"HSE06": 0.08, "r²SCAN": 0.06, "PBEsol": 0.05}, "parts_of_PBEsol's_change_eV": {"initial_state": 0.3, "final_state": -0.25}}, {"atom": "O237", "which": "3.1 Å from the defect's centre", "place": "0.9 Å into the amorphous SiO₂ from interface 2", "bonds_angstrom": {"Si170": 1.625, "Si8": 1.651}, "bond_angles_degrees": [153], "iao_charge": -0.9, "O 1s shift, eV": {"HSE06": -0.68, "r²SCAN": -0.68, "PBEsol": -0.7}, "parts_of_PBEsol's_shift_eV": {"initial_state": 0.25, "final_state": -0.95}, "change_eV": {"HSE06": 0.13, "r²SCAN": 0.13, "PBEsol": 0.11}, "parts_of_PBEsol's_change_eV": {"initial_state": 0.19, "final_state": -0.08}}], "near_atoms_angstrom": {"S263": [0.0, 0.0, 0.0], "Si167": [1.69, 1.24, -0.14], "Si170": [0.66, -1.95, 0.41], "O188": [-0.39, 1.54, 2.46], "O259": [0.63, -2.66, -1.04], "O261": [1.48, 2.11, -1.48], "O242": [-2.59, 0.39, 1.43], "O257": [3.02, 0.35, -0.18], "O224": [1.78, 2.21, 1.17], "O193": [-0.42, -2.74, 1.31], "O256": [-1.58, 0.85, -2.55], "O237": [2.08, -2.0, 1.2], "O231": [0.15, -1.08, -3.14], "O217": [-2.92, -1.56, -0.41], "Si4": [-1.82, 0.82, 2.79], "Si9": [1.17, 1.95, 2.67], "Si154": [-3.59, -0.29, 0.36]}, "PBEsol's initial-state changes of the near atoms' lines, with no hole, eV": {"Si167 2p": 0.3, "Si170 2p": 0.3, "O188 1s": -0.01, "O259 1s": 0.14, "O261 1s": 0.07, "O242 1s": -0.18, "O257 1s": 0.16, "O224 1s": 0.19, "O193 1s": 0.12, "O256 1s": -0.11, "O237 1s": 0.19, "O231 1s": 0.03, "O217 1s": -0.03, "Si4 2p": -0.06, "Si9 2p": 0.06, "Si154 2p": -0.06}}], "agreement_of_the_functionals_on_the_changes": {"margin": 0.1, "all methods": {"on_each_atom's_sign": {"agree": 1, "disagree": 0, "too_close_to_tell": 2}, "on_each_pair's_order": {"agree": 0, "disagree": 0, "too_close_to_tell": 3}}, "r²SCAN against HSE06": {"on_each_atom's_sign": {"agree": 1, "disagree": 0, "too_close_to_tell": 2}, "on_each_pair's_order": {"agree": 0, "disagree": 0, "too_close_to_tell": 3}, "mean_difference": -0.0133, "mean_absolute_difference_as_percent_of_the_mean_size": null, "mean_absolute_difference_in_changes_between_atoms_as_percent_of_their_mean_size": null}, "PBEsol against HSE06": {"on_each_atom's_sign": {"agree": 1, "disagree": 0, "too_close_to_tell": 2}, "on_each_pair's_order": {"agree": 0, "disagree": 0, "too_close_to_tell": 3}, "mean_difference": -0.0267, "mean_absolute_difference_as_percent_of_the_mean_size": null, "mean_absolute_difference_in_changes_between_atoms_as_percent_of_their_mean_size": null}}, "median minutes for one hole on 32 CPUs, with each functional starting from the last one's orbitals": {"PBEsol": 4.4, "r²SCAN": 5.5, "HSE06": 23.0}, "run_times": ["single points of the ground state in VASP, in PBEsol, then r²SCAN, then HSE06, 2 runs (261 to 262 atoms): 2,719 to 2,848 s each on 32 vCPUs (AMD EPYC).", "single points with a core hole in VASP, in PBEsol, then r²SCAN, then HSE06, 14 runs (261 to 262 atoms): 1,127 to 2,740 s each on 32 vCPUs (AMD EPYC, Intel Xeon)."]}